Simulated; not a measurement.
{"guest": "Mo", "face": "Nb(110)", "about": "Mo in place of Nb, from the face inwards. That bears on whether it gathers at the face of a growing film of Nb, or is buried in it.", "method": "Plane-wave PAW DFT in VASP 6.6.1, with its usual datasets at 450 eV. rev-vdW-DF2 made the structures, from the proposals of the learned potential PET-MAD. RPBE, BEEF-vdW and r²SCAN+rVV10 are single points on those, with all lengths scaled to each one's own lattice. The face is an ideal one, in a small cell with no other defect, and energies are electronic unless they say otherwise. The slab is Nb48, 11.6 Å thick with its lowest 16 atoms held, in a cell of 0.61 nm² by 25.1 Å. Its k-mesh is 3×3 for structures and 4×4 shifted for energies, which are extrapolated from a Gaussian smearing of 0.2 eV, and have a dipole correction. The slab's runs have no spin, and each state was tested for a magnet from one start in rev-vdW-DF2. Against rev-vdW-DF2's, lengths are +1.2% in RPBE, +0.8% in BEEF-vdW, +0.1% in r²SCAN+rVV10. The guest is counted from solid Mo, and the atom that it replaces from solid Nb.", "search": "One Nb atom was replaced in each of 3 of its planes. At each site, PET-MAD relaxed 32 starts up to 1.5 Å off the site, and DFT the lowest one or two that stayed within 2.4 Å of it and left the other atoms on theirs. Any structure in which whole planes of the film had slid was set aside, even if lower, since these values are for the unfaulted film. The guest may be lower between the atoms, on top of the face, or where a neighbour has filled the site, none of which is sought here, and nor is any barrier.", "known_errors": ["Our check against measurements, mostly quoted ones, had only lone atoms in pure metals, with no halogen and only two on a lattice site. It added the interstitials' zero-point energies. For the deepest H's energy against the enthalpy of solution in the bulk, in 14 cases (H), rev-vdW-DF2 was off by a mean 0.11 eV (24% of their mean size), and by 21% in the changes between them, which met our mark. The first figure is 42% in RPBE, 52% in BEEF-vdW and 23% in r²SCAN+rVV10. For the face's state against the deepest, beside the enthalpy of segregation, in 15 cases (C, S, Si and H), rev-vdW-DF2 was off by a mean 0.29 eV (23% of their mean size), and by 56% in the changes between them, which missed our mark. The first figure is 25% in RPBE, 25% in BEEF-vdW and 30% in r²SCAN+rVV10. Those on a lattice site were off by 0.70 eV (50%) and 0.75 eV (79%), against measurements that we had marked beforehand as weak.", "In random samples, the differences between a case's states and tops moved by a mean 0.01 eV (1% of their mean size) and at most 0.10 eV, in 174 cases, with two more k-points each way in rev-vdW-DF2. Lone atoms' formation energies then moved by a mean 0.01 eV (1% of their mean size) and at most 0.14 eV, in 171 cases. The Bader charges' grid wasn't tested.", "Our DFT code, a second code with its own datasets, differed on the energies between states and tops by a mean 0.02 eV (1% of their mean size) and at most 0.14 eV, in 122 cases, and in r²SCAN+rVV10 by a mean 0.02 eV (1% of their mean size) and at most 0.15 eV, in 122 cases. It didn't repeat the formation energies.", "On lattice sites, a larger slab moved those differences in rev-vdW-DF2 by a mean 0.11 eV (13% of their mean size) and at most 0.53 eV, in 18 cases, and the formation energies by a mean 0.09 eV (5% of their mean size) and at most 0.59 eV, in 20 cases.", "Between the atoms, a larger slab moved those differences in rev-vdW-DF2 by a mean 0.08 eV (4% of their mean size) and at most 0.37 eV, in 9 cases, and the formation energies by a mean 0.05 eV (4% of their mean size) and at most 0.20 eV, in 9 cases.", "With three times the starts, on the same potential, 1 of 119 states and 1 of 15 tops were new or over 0.05 eV lower."], "sites": [{"site_under_the_outermost_atoms_Å": 0.0, "the_guest_lies": "in the site", "formation_energy_eV": {"rev-vdW-DF2": 0.11, "RPBE": 0.08, "BEEF-vdW": 0.08, "r²SCAN+rVV10": 0.14, "range": "0.06 eV, 59% of their mean size", "signs": "agree"}, "energy_over_that_at_4.6_Å_eV": {"rev-vdW-DF2": 0.38, "RPBE": 0.34, "BEEF-vdW": 0.34, "r²SCAN+rVV10": 0.42, "range": "0.08 eV, 22% of their mean size", "signs": "agree"}, "in_rev-vdW-DF2": {"move_off_the_site_Å": 0.14, "height_over_the_clean_face's_outermost_atoms_Å": -0.13, "nearest_neighbours_Å": {"Nb": [2.67, 2.67, 2.8, 2.8, 2.8, 2.8, 3.16, 3.16]}, "bader_charge_e": -0.57, "largest_move_of_a_film_atom_Å": 0.06, "it_and_its_neighbours_Å": "Mo 0.00 0.00 -0.13; Nb 1.33 -0.94 -2.24; Nb -1.34 0.95 -2.24; Nb 0.00 -2.80 0.00; Nb -2.64 -0.93 0.00; Nb 0.00 2.80 0.00; Nb 2.64 0.93 0.00; Nb -1.35 -1.91 -2.26; Nb 1.35 1.92 -2.26"}}, {"site_under_the_outermost_atoms_Å": 2.2, "the_guest_lies": "in the site", "formation_energy_eV": {"rev-vdW-DF2": -0.19, "RPBE": -0.19, "BEEF-vdW": -0.18, "r²SCAN+rVV10": -0.2, "range": "0.02 eV, 11% of their mean size", "signs": "agree"}, "energy_over_that_at_4.6_Å_eV": {"rev-vdW-DF2": 0.08, "RPBE": 0.07, "BEEF-vdW": 0.08, "r²SCAN+rVV10": 0.08, "range": "0.01 eV, of values near zero", "signs": "agree"}, "in_rev-vdW-DF2": {"move_off_the_site_Å": 0.02, "height_over_the_clean_face's_outermost_atoms_Å": -2.26, "nearest_neighbours_Å": {"Nb": [2.72, 2.72, 2.81, 2.81, 2.82, 2.82, 2.82, 2.82, 3.24, 3.24, 3.29, 3.29, 3.3, 3.3]}, "bader_charge_e": -0.51, "largest_move_of_a_film_atom_Å": 0.08, "it_and_its_neighbours_Å": "Mo 0.00 0.00 -2.26; Nb -1.31 0.93 -0.06; Nb 1.31 -0.93 -0.06; Nb 1.32 -0.93 -4.55; Nb -1.33 0.94 -4.55; Nb 0.00 -2.82 -2.26; Nb 2.66 0.94 -2.26; Nb -2.66 -0.94 -2.26; Nb 0.00 2.82 -2.26; Nb -1.35 -1.91 -0.01; Nb 1.35 1.90 -0.01; Nb 2.69 -1.90 -2.27; Nb -2.69 1.90 -2.26; Nb -1.35 -1.90 -4.59; Nb 1.34 1.91 -4.59"}}, {"site_under_the_outermost_atoms_Å": 4.6, "the_guest_lies": "in the site", "formation_energy_eV": {"rev-vdW-DF2": -0.27, "RPBE": -0.25, "BEEF-vdW": -0.26, "r²SCAN+rVV10": -0.28, "range": "0.03 eV, 11% of their mean size", "signs": "agree"}, "in_rev-vdW-DF2": {"move_off_the_site_Å": 0.03, "height_over_the_clean_face's_outermost_atoms_Å": -4.61, "nearest_neighbours_Å": {"Nb": [2.78, 2.79, 2.81, 2.81, 2.81, 2.81, 2.81, 2.82, 3.28, 3.28, 3.3, 3.3, 3.3, 3.3]}, "bader_charge_e": -0.59, "largest_move_of_a_film_atom_Å": 0.07, "it_and_its_neighbours_Å": "Mo 0.00 0.00 -4.61; Nb 1.32 -0.93 -6.87; Nb -1.32 0.94 -6.87; Nb -1.32 0.93 -2.31; Nb 2.65 0.93 -4.60; Nb -2.65 -0.93 -4.60; Nb -0.01 2.81 -4.60; Nb 0.01 -2.81 -4.60; Nb 1.33 -0.94 -2.31; Nb -1.35 -1.90 -6.91; Nb 1.35 1.91 -6.91; Nb 1.35 1.90 -2.27; Nb -1.34 -1.91 -2.27; Nb 2.70 -1.91 -4.60; Nb -2.70 1.91 -4.60"}}], "run_times": ["rev-vdW-DF2 single points on a crystal at several volumes in VASP, 2 runs (1 atoms): 353 to 382 s each on 16 vCPUs (AMD EPYC).", "RPBE single points on a crystal at several volumes in VASP, 2 runs (1 atoms): 25 s each on 16 vCPUs (AMD EPYC, Intel Xeon).", "BEEF-vdW single points on a crystal at several volumes in VASP, 2 runs (1 atoms): 380 to 420 s each on 16 vCPUs (AMD EPYC).", "r²SCAN+rVV10 single points on a crystal at several volumes in VASP, 2 runs (1 atoms): 94 to 96 s each on 16 vCPUs (AMD EPYC).", "a search with the learned potential PET-MAD, 4 runs (48 atoms): 26 to 98 s each on 16 vCPUs (AMD EPYC, Intel Xeon).", "rev-vdW-DF2 relaxation of a slab in VASP, with the learned potential PET-MAD choosing the steps, 5 runs (48 atoms): 1,000 to 1,862 s each on 16 vCPUs (AMD EPYC).", "rev-vdW-DF2 single point on a slab in VASP, with Bader's charges by critic2, 4 runs (48 atoms): 526 to 1,415 s each on 16 vCPUs (AMD EPYC).", "RPBE, BEEF-vdW and r²SCAN+rVV10 single points on a slab in VASP, 4 runs (48 atoms): 3,057 to 5,048 s each on 16 vCPUs (AMD EPYC, Intel Xeon).", "rev-vdW-DF2 test for spin in VASP, 4 runs (48 atoms): 1,497 to 2,033 s each on 16 vCPUs (AMD EPYC, Intel Xeon)."]}